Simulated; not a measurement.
{"formula": "La3Mg3Ir", "space_group": "Fd-3m", "property": "Mössbauer parameters", "of": {"nucleus": "193Ir"}, "method": {"name": "r²SCAN", "program": "dft", "known_error": "These runs use's own PAW data, which differ from the ground state's."}, "notes": ["Spin–orbit coupling is left out, which can move the gradients at and beside Ir. In our tests it moved some heavy elements' by next to nothing, and Bi's in Bi₂Se₃ by over half."], "structure": {"origin_choice": 2, "cell": {"a": 15.001}, "sites": [["La", "48f", 0.426, 0.125, 0.125], ["Mg", "16c", 0, 0, 0], ["Mg", "32e", 0.2, 0.2, 0.2], ["Ir", "16d", 0.5, 0.5, 0.5]], "relaxed_in": "r²SCAN", "starting_structure": "a guess, made by putting other elements into another crystal's structure, and relaxing or resizing it with learned potentials"}, "values": {"sites": {"Ir": {"isomer_shift_mm_per_s": 3.83, "quadrupole_splitting_mm_per_s": 0.5, "Vzz_1e21_V_per_m2": 3.27, "asymmetry": 0, "Vzz_axis": "along ⟨111⟩"}}}, "ground_state": {"method": "r²SCAN", "program": "dft", "energy_above_hull_meV_per_atom": 0, "magnetic_order": "none"}, "notes_on_the_results": {"notes": ["The parameters are for atoms at rest. Velocities are for the γ ray of 73 keV. The splitting has the sign of eQVzz, for the ground level's tabulated quadrupole moment Q of +751 mb (Stone, IAEA, INDC(NDS)-0833, 2021).", "At Ir, a coarser mesh of k-points changes the quadrupole splitting by 0.04 mm/s.", "By Löwdin's projections in the DFT code, Ir's d orbitals hold 8.08 electrons, and dxy + dx²−y² − (dxz + dyz)/2 − dz² is −0.05, with z along the axis of Vzz. These counts move charge from anions to cations, so they compare only between sites with like neighbours, and to about 0.03 electron. A positive imbalance makes Vzz more positive, but uneven p orbitals, which aren't counted, often outweigh it.", "The isomer shift is against Ir metal, from the density at the nucleus by a straight line that is fitted to the measured shifts of 7 sites. So few sites make the known error itself unsure, and five of them are complex ions, which we calculated in salts of our own choice."]}, "run_times": {"this_property": ["r²SCAN single point with electric field gradients (28 atoms, 5×5×5 k-mesh): 43 s on 4 vCPUs (Intel Xeon).", "r²SCAN single point with electric field gradients on a coarser k-mesh as a check (28 atoms, 4×4×4 k-mesh): 50 s on 4 vCPUs (Intel Xeon).", "r²SCAN single point (28 atoms, 5×5×5 k-mesh): 26 s on 16 vCPUs (Intel Xeon).", "Together these used 13 vCPU-minutes."]}}